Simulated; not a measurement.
{"formula": "CaPb2SnSe4", "space_group": "P2/m", "property": "effective masses", "method": {"name": "r²SCAN+rVV10 without spin–orbit coupling or phonons, as the bare bands' conductivity masses, averaged over each edge's carriers at 300 K", "program": "The DFT code and BoltzTraP2 26.3.1", "known_error": "In our tests on two lead chalcogenides, of whose gaps spin–orbit coupling takes much, masses without it were about four times the measured ones or more."}, "notes": ["A carrier's mass is the harmonic mean over directions.", "The distance to the next band is the least at one k-point, among the states within 0.1 eV of the edge.", "Coordinates of k are in the reciprocal axes of the conventional cell.", "The remaining notes are on the crystal's structure and ground state.", "Without spin–orbit coupling, the gap in r²SCAN+rVV10 of a compound of Pb, Bi or Po can be far wider than the real one, as it is in PbTe and Bi₂Te₃.", "With spin–orbit coupling a gap in r²SCAN+rVV10 is usually too narrow, so it needn't be nearer the real one than the gap without."], "caution": "Some of these results are doubtful; see the notes after them.", "values": {"electron_mass_mₑ": 0.14, "electron_masses_by_direction_mₑ": {"along b": 0.095, "along [101]": 0.12, "along [10−1]": 0.59}, "electron_density_of_states_mass_mₑ": 0.19, "effective_density_of_conduction_states_at_300_K_per_cm3": 2.1e+18, "conduction_bottom_at": "zone-boundary point k = (0.5, 0.5, −0.5)", "distance_to_the_next_conduction_band_eV": 0.23, "hole_mass_mₑ": 0.096, "hole_masses_by_direction_mₑ": {"along b": 0.09, "at 14° from the normal to the bc plane": 0.097, "at 14° from c": 0.1}, "hole_density_of_states_mass_mₑ": 0.09, "effective_density_of_valence_states_at_300_K_per_cm3": 6.8e+17, "valence_top_at": "Γ", "distance_to_the_next_valence_band_eV": 1.92}, "structure": {"cell": {"a": 7.42, "b": 4.27, "c": 7.425, "beta": 109.33}, "sites": [["Ca", "1a", 0, 0, 0], ["Pb", "1e", 0.5, 0.5, 0], ["Pb", "1g", 0.5, 0, 0.5], ["Sn", "1f", 0, 0.5, 0.5], ["Se", "2m", 0.2396, 0, 0.7491], ["Se", "2n", 0.2377, 0.5, 0.2437]], "relaxed_in": "r²SCAN+rVV10", "starting_structure": "a calculated one from the Alexandria database"}, "ground_state": {"method": "r²SCAN+rVV10", "program": "dft", "energy_above_hull_meV_per_atom": 26, "magnetic_order": "none"}, "notes_on_the_results": {"notes": ["Spin–orbit coupling, which is left out, takes much of HSE06's gap, so the real masses may be far from these, and even several times lighter.", "With spin–orbit coupling HSE06 leaves little or no gap, so the real crystal may be a semimetal without these band edges."]}, "run_times": {"this_property": ["r²SCAN+rVV10 single point with band energies, 6 runs (8 atoms, 120 k-points): from 9 s (bands at 72 k-points) to 16 s (bands at 263 k-points) on 16 vCPUs (Intel Xeon), summing to 79 s.", "BoltzTraP2, band interpolation and Boltzmann transport (8 atoms, 3 bands, 590 irreducible k-points): 32 s on 4 vCPUs (AMD EPYC).", "Together these used 23 vCPU-minutes."]}}